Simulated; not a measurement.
{"formula": "Zr6FeTe2", "space_group": "P-62m", "property": "magnetocrystalline anisotropy and orbital moments", "method": {"name": "r²SCAN with spin–orbit coupling, by second variation with a local stand-in for r²SCAN's exchange–correlation kernel in the spins' response", "program": "dft", "known_error": "On 20 ferromagnetic metals in our tests, given their measured structures and orders, it had the measured easy direction for 15 and the anisotropy constant within a factor of two for 10, but another order can reverse its sign."}, "notes": ["Orbital moments are means over a site's atoms, within atomic spheres, in second variation, and positive where parallel to the atom's spin.", "The finest k-mesh has 1,200 points, with 208 empty bands and a smearing of 0.1 eV.", "The anisotropy is for 0 K, and includes the dipolar energy. We haven't tested the orbital moments against measurements.", "An element's sites are numbered as they come in the structure.", "The remaining notes are on the crystal's structure and ground state.", "r²SCAN can give a metal moments that are too large, or that the real one lacks, and can choose the wrong order."], "caution": "Some of these results are doubtful; see the notes after them.", "structure": {"cell": {"a": 7.765, "c": 3.68}, "sites": [["Zr", "3f", 0.408, 0, 0], ["Zr", "3g", 0.7604, 0, 0.5], ["Fe", "1a", 0, 0, 0], ["Te", "2d", "1/3", "2/3", 0.5]], "relaxed_in": "r²SCAN", "starting_structure": "a measured one from the Crystallography Open Database"}, "values": {"anisotropy_constant_MJ_per_m3": 0.17, "anisotropy_energy_meV_per_magnetic_atom": 0.21, "easy_axis": "c", "hard_axis": "[210]", "direction_is_clear_of_the_k_point_error": true, "orbital_moments_μB": {"spins along c": {"Zr2": -0.005, "Fe": 0.056}, "spins along b": {"Zr2": -0.005, "Fe": 0.035}}}, "ground_state": {"method": "r²SCAN", "program": "dft", "energy_above_hull_meV_per_atom": 0, "magnetic_order": "antiferromagnetic"}, "notes_on_the_results": {"notes": ["In the calculated order, spins are parallel out to 7.36 Å, and opposed in 2/3 of the Fe–Fe pairs at 7.77 Å and in 2/3 at 8.59 Å. The real crystal's pattern can be another.", "Spin–orbit coupling is added to the collinear state by second variation. In r²SCAN the spin moments within atomic spheres are Zr2 ±0.13 and ±0.08; Fe ±1.76 μB.", "The easiest direction is c. Spins along b cost 0.208 meV per magnetic atom more, and along [210], the hardest, 0.272. The barrier between the first two is K = 0.173 MJ/m³, to within about 0.004 from the k-points and their smearing. The order has less symmetry than the crystal, and this is for the domain whose spins are reversed by the shortest step along [110] and kept by that along b.", "In meV per magnetic atom, the energy along b less that along c is made of +0.198 from spin–orbit coupling in second variation and +0.010 from the dipolar fields of every atom's moment (without a sample's shape). Half the change in each element's spin–orbit energy is Zr +0.046, Fe +0.147, Te +0.011. That splits what two elements cause together equally between them, and would add up to the first part if second order were exact.", "The DFT code's own check of how the spins respond is poor here, so second variation may be far off a self-consistent result.", "The remaining notes are on the crystal's structure and ground state.", "A non-collinear magnetic order, of which none was calculated, is likely to be lower.", "In its magnetic order, a distortion shifts atoms by up to 0.06 Å, which is averaged out in the structure that is given."]}, "run_times": {"this_property": ["r²SCAN single point with force-theorem magnetic anisotropy, stopped by an error, 2 runs (18 atoms, 150 k-points, spin-polarised): 6.8 min and 21 min (1,200-point k-mesh for the non-self-consistent bands) on 16 vCPUs (AMD EPYC).", "r²SCAN single point with force-theorem magnetic anisotropy (18 atoms, 150 k-points, spin-polarised): 7.5 min on 16 vCPUs (AMD EPYC).", "r²SCAN single point with force-theorem magnetic anisotropy (18 atoms, 150 k-points, 1,200-point k-mesh for the non-self-consistent bands, spin-polarised): 22 min on 32 vCPUs (Intel Xeon).", "pymatgen, Ewald sums of magnetic dipoles: 1 s on 4 vCPUs (Intel Xeon).", "Together these used 21 vCPU-hours."]}}